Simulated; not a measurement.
{"formula": "Hf3NiPd3As4", "space_group": "Pm", "property": "plasma frequency and Fermi velocity", "method": {"name": "r²SCAN", "program": "The DFT code and BoltzTraP2 26.3.1", "known_error": "In our tests on 28 metals, its plasma frequencies missed the measured ones by 13% in the median and were mostly too high, most of all in the magnets Fe and FeSn, at 1.7 and 2.6 times the measured."}, "notes": ["BoltzTraP2 interpolated the bands from 774 irreducible k-points. The sums over the Fermi surface are at 300 K, without spin–orbit coupling. The plasma frequency is Drude's, unscreened. All electrons are taken to have one mean free path λ, which isn't calculated. Correlations that make electrons heavier are left out."], "caution": "Some of these results are doubtful; see the notes after them.", "values": {"plasma_frequency_eV": 1.02, "rms_fermi_velocity_1e5_m_per_s": 3.05, "resistivity_times_mean_free_path_1e-16_ohm_m2": 148, "lowest_plasma_frequency_eV": 0.81, "highest_plasma_frequency_eV": 1.17, "resistivity_times_mean_free_path_along_best_axis_1e-16_ohm_m2": 103, "resistivity_times_mean_free_path_along_worst_axis_1e-16_ohm_m2": 241}, "structure": {"cell": {"a": 6.537, "b": 3.849, "c": 7.638, "beta": 91.77}, "sites": [["Hf", "1a", 0, 0, 0], ["Hf", "1a", 0.4948, 0, 0.1245], ["Hf", "1b", 0.5696, 0.5, 0.4991], ["Ni", "1b", 0.191, 0.5, 0.2506], ["Pd", "1a", 0.3985, 0, 0.7418], ["Pd", "1a", 0.8928, 0, 0.3787], ["Pd", "1b", 0.6717, 0.5, 0.8719], ["As", "1a", 0.282, 0, 0.4231], ["As", "1a", 0.8139, 0, 0.6904], ["As", "1b", 0.2697, 0.5, 0.9407], ["As", "1b", 0.7927, 0.5, 0.1882]], "relaxed_in": "r²SCAN", "starting_structure": "a calculated one from the Open Quantum Materials Database"}, "ground_state": {"method": "r²SCAN", "program": "dft", "energy_above_hull_meV_per_atom": 15, "magnetic_order": "none"}, "notes_on_the_results": {"notes": ["The plasma frequency is 1.17 eV along b, 1.05 at 16° from [101] and 0.81 at 7° from [10−1], with a root mean square of 1.02. On their own k-mesh, these sums have 0.075 states per eV and atom at the Fermi level.", "The resistivity times λ is 103 × 10⁻¹⁶ Ω m² along b, 156 at 16° from [101] and 241 at 7° from [10−1], with a harmonic mean of 148.", "In this method it has few carriers, whose number rests on a slight overlap of the bands, so these figures are only rough."]}, "run_times": {"this_property": ["r²SCAN single point with band energies, 5 runs (11 atoms, 240 k-points): from 32 s (bands at 109 k-points) to 2.2 min (bands at 774 k-points) on 16 vCPUs (Intel Xeon), summing to 5.8 min.", "BoltzTraP2, band interpolation and Boltzmann transport, 3 runs (11 atoms, 4 bands): from 2 s (109 irreducible k-points) to 4 s (774 irreducible k-points) on 4 vCPUs (Intel Xeon), summing to 8 s.", "Together these used 93 vCPU-minutes."]}}